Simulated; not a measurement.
{"property": "formation energy and charge levels of a defect in a 2D semiconductor or insulator", "host": "monolayer WSSe (Janus 2H)", "formula": "WSSe", "defect": "an adatom of Hf on the S face", "symbol": "Hf_ad", "series": ["Adatoms on the S face, in monolayer WSSe, with what is put in changing", "Monolayers with Hf as an adatom, with the host changing"], "method": "Plane-wave PAW DFT in our DFT code, on a free-standing monolayer that repeats only in its plane, with no symmetry and no vibrations. r²SCAN+rVV10 made 117 rough relaxations in a cell of 48 sites at one k-point, from different sites, remade bonds, random moves and net spins, and from the lowest neutral shapes among 120 relaxations in a learned potential. The search had no starts from the learned potential PET-MAD. In 3,051 other cases its starts gave a neutral form over 0.1 eV (4% of a typical gap) below the other first starts' in 1.0%, and such a form of another defect in 2.4%. That test covered only neutral states. r²SCAN+rVV10 relaxed the lowest few at each charge in the main cell of 108 sites at Γ, and HSE06, which has no dispersion here, relaxed the lowest few of those, and each charge's shape at the next. r²SCAN+rVV10 also tried HSE06's lowest. rev-vdW-DF2 relaxed only r²SCAN+rVV10's lowest, or failing that HSE06's. Each of these three functionals has its own lattice, which is held. Forces were brought under 0.025 eV/Å. The charges from −2 to +2 were tried. The screened hybrid is a single point on HSE06's structure. It is r²SCAN with a share of exact exchange that follows the sheet's calculated screening, from 7% at short range to 100% at long range. Spin–orbit coupling is only in the values that name it, which are single points with any moment along the normal. Each listed charge's lowest state in the main cell was tested by our DFT code's search for lower electronic states. A charged cell is corrected to a lone defect by our own form of the dielectric-slab correction (after Komsa and others, Phys. Rev. X 4, 031044), with r²SCAN+rVV10's static polarisabilities and the far atoms' potentials. The large cell has 243 sites.", "lab_check_and_known_error": "This kind missed its lab check for levels, sites and ionisation energies, and passed it for the type of doping. The levels were measured by tunnelling in Mo and W dichalcogenides on substrates, while these sheets are free, and are themselves uncertain by 0.1 to 0.35 eV. With spin–orbit shifts added, HSE06's one-electron levels missed 21 measured depths by 0.30 eV on average (14% of the gap, against a mark of 10%), mostly by being shallower, and ordered 87% of clearly different pairs rightly. Its charge transition levels missed 12 by 0.29 eV (15%), the screened hybrid's by 0.27 (14%), and both ordered only 55% rightly. HSE06 had the measured type of doping in 24 of 26 cases, and the site, shape or spin in 10 of 14, some of them measured on thicker crystals, and two hosts' ionisation energies missed by 3% on average. Before doubtful measurements were set aside those were 25 of 29, 10 of 15 and, for three hosts, 6%. No formation energy was checked against a measurement. In r²SCAN+rVV10, and mostly in Mo and W dichalcogenides, a cell about twice as large moved formation energies and levels by 0.02 eV on average (under 1% of the mean energy or gap), though a shallow carrier's can move by 0.2. In that functional VASP repeated 49 formation energies to 0.02 eV on average (0.7% of their mean size), and 99 levels to under 0.01 eV (0.3% of the gap). In 59 cases from across this kind, a search with three times the starts found an HSE06 state that was over 0.1 eV lower (4% of a typical gap) at 10 of 195 charges, by up to 0.85 eV, though at none in a Mo or W dichalcogenide.", "definitions": "A defect counts as named while its guests stay near their sites and no other atom leaves its own by most of a bond. Other defects of the same atoms, such as swaps, weren't searched in full. Charge transition levels are thermodynamic, between the lowest shapes and spins found at each charge, and include the weakly screened energy of charging a sheet in vacuum. Of the band gaps, only the screened hybrid's and G₀W₀'s have that energy too, so a level just beyond another method's edge (a negative depth) can be inside a free sheet's gap. The screened hybrid's depths can be a few tenths of an eV too large, as its gap is mostly wider than G₀W₀'s and lacks spin–orbit coupling. A substrate or a dielectric would narrow the gap, and make donors and acceptors shallower. A carrier spreads over the cell if its mean weight on the outer half of the atoms is over 60% of that on all. A charge that is only such a carrier isn't counted, and a method that doesn't hold a charge has no value for its levels. A defect that is positive at mid-gap acts as a donor, and one that is negative as an acceptor, while a neutral one may still be a deep trap. There two charges are given where a level lies within 0.1 eV, and a neutral defect's spread carrier counts as given up. The screening length is 2π times the in-plane polarisability. One-electron levels are Kohn–Sham eigenvalues above that method's valence band, aligned by the far atoms with no charge correction. They're among the ten bands on either side of the last filled one, less those that spread over the cell. Without spin or spin–orbit coupling each holds two electrons. HSE06's solid reservoirs have r²SCAN+rVV10's cells, which are scaled to its own minimum unless they hold layers, chains or molecules. In a limit that is rich in one of the host's elements, the monolayer sets the other's, and no further compound is considered. A method in which the monolayer is unstable against its elements has no such limits. Heights count from the bent sheet, and nearest atoms are in Å from the defect's middle, with z along the normal. Moments are Hirshfeld's. A small v is a vacancy.", "notes": ["In HSE06 the level to the charge -2 lies well inside the conduction band, and isn't listed.", "In HSE06 the charge +2 is stable over less than 0.15 eV, which is within the method's error."], "host_values": {"vacuum": "Energies count from the mean of the two faces' vacuum levels. In HSE06 that of the S face, at positive z, lies 0.74 eV above the Se face's.", "lattice_constants_Å": {"HSE06": [3.222], "r²SCAN+rVV10": [3.234], "rev-vdW-DF2": [3.238]}, "bonds_in_HSE06_Å": {"W–S": [2.41], "W–Se": [2.52]}, "band_gap_eV": {"HSE06": 2.24, "screened hybrid": 2.76, "r²SCAN+rVV10": 1.85, "rev-vdW-DF2": 1.74, "r²SCAN+rVV10 with spin–orbit coupling": 1.58, "G₀W₀ from r²SCAN, on HSE06's structure": 2.54}, "valence_band_from_the_vacuum_eV": {"HSE06": -5.82, "screened hybrid": -6.12, "r²SCAN+rVV10": -5.67, "rev-vdW-DF2": -5.64, "r²SCAN+rVV10 with spin–orbit coupling": -5.43}, "static_screening_length_in_r²SCAN+rVV10_Å": 41.2, "formation_energy_eV_per_formula_unit": {"HSE06": -2.31, "r²SCAN+rVV10": -2.05, "rev-vdW-DF2": -1.95}}, "formation_energy_when_neutral_eV": {"from hcp Hf": {"HSE06": 4.34, "r²SCAN+rVV10": 4.2, "rev-vdW-DF2": 4.06, "r²SCAN+rVV10 in the large cell": 4.17}}, "energy_released_as_the_free_neutral_atom_joins_the_sheet_eV": {"HSE06": 1.77, "r²SCAN+rVV10": 2.49, "rev-vdW-DF2": 2.42, "r²SCAN+rVV10 in the large cell": 2.51}, "charge_with_the_Fermi_level_at_mid_gap": {"HSE06": "+1", "screened hybrid": "+1", "r²SCAN+rVV10": "+1", "rev-vdW-DF2": "+1 or 0"}, "charges_stable_within_the_gap": {"HSE06": [2, 1, 0, -1], "screened hybrid": [2, 1, 0, -1]}, "charge_transition_levels": [{"transition": "(+2/+1)", "caution": "Some of these results are doubtful; see the notes after them.", "from_the_vacuum_eV": {"HSE06": -5.73, "screened hybrid": -5.81, "r²SCAN+rVV10": -5.84, "rev-vdW-DF2": -5.99, "r²SCAN+rVV10 with spin–orbit coupling": -5.83, "r²SCAN+rVV10 in the large cell": -5.82}, "above_the_valence_band_eV": {"HSE06": 0.09, "screened hybrid": 0.31, "r²SCAN+rVV10": -0.17, "rev-vdW-DF2": -0.35, "r²SCAN+rVV10 with spin–orbit coupling": -0.41, "r²SCAN+rVV10 in the large cell": -0.16}, "below_the_conduction_band_eV": {"HSE06": 2.15, "screened hybrid": 2.46, "r²SCAN+rVV10": 2.02, "rev-vdW-DF2": 2.09, "r²SCAN+rVV10 with spin–orbit coupling": 1.99, "r²SCAN+rVV10 in the large cell": 2.01}, "notes_on_the_results": {"caution": ["At the charge +1 the same atoms were 0.8 eV lower as another defect, in r²SCAN+rVV10's rough search, which isn't counted."]}}, {"transition": "(+1/0)", "caution": "Some of these results are doubtful; see the notes after them.", "from_the_vacuum_eV": {"HSE06": -4.4, "screened hybrid": -4.39, "r²SCAN+rVV10": -4.53, "rev-vdW-DF2": -4.78, "r²SCAN+rVV10 with spin–orbit coupling": -4.56, "r²SCAN+rVV10 in the large cell": -4.53}, "above_the_valence_band_eV": {"HSE06": 1.42, "screened hybrid": 1.73, "r²SCAN+rVV10": 1.14, "rev-vdW-DF2": 0.86, "r²SCAN+rVV10 with spin–orbit coupling": 0.87, "r²SCAN+rVV10 in the large cell": 1.14}, "below_the_conduction_band_eV": {"HSE06": 0.82, "screened hybrid": 1.04, "r²SCAN+rVV10": 0.71, "rev-vdW-DF2": 0.88, "r²SCAN+rVV10 with spin–orbit coupling": 0.71, "r²SCAN+rVV10 in the large cell": 0.71}, "notes_on_the_results": {"caution": ["At the charge +1 the same atoms were 0.8 eV lower as another defect, in r²SCAN+rVV10's rough search, which isn't counted."]}}, {"transition": "(0/-1)", "caution": "Some of these results are doubtful; see the notes after them.", "from_the_vacuum_eV": {"HSE06": -3.76, "screened hybrid": -3.79, "r²SCAN+rVV10": -3.83, "rev-vdW-DF2": -3.95, "r²SCAN+rVV10 with spin–orbit coupling": -3.83, "r²SCAN+rVV10 in the large cell": -3.84}, "above_the_valence_band_eV": {"HSE06": 2.06, "screened hybrid": 2.33, "r²SCAN+rVV10": 1.83, "rev-vdW-DF2": 1.69, "r²SCAN+rVV10 with spin–orbit coupling": 1.59, "r²SCAN+rVV10 in the large cell": 1.83}, "below_the_conduction_band_eV": {"HSE06": 0.18, "screened hybrid": 0.44, "r²SCAN+rVV10": 0.02, "rev-vdW-DF2": 0.05, "r²SCAN+rVV10 with spin–orbit coupling": -0.02, "r²SCAN+rVV10 in the large cell": 0.02}, "notes_on_the_results": {"caution": ["At the charge -1 the same atoms were 2.6 eV lower as another defect, in r²SCAN+rVV10's rough search, which isn't counted."]}}], "agreement_of_the_methods": "HSE06, r²SCAN+rVV10 and rev-vdW-DF2 agree on the sign of the formation energy from the elements, and span 0.28 eV, or 6% of the largest. HSE06, screened hybrid, r²SCAN+rVV10 and rev-vdW-DF2 agree on its charge at mid-gap, though a level lies close to there. From the vacuum, the 4 functionals' (+2/+1) levels span 0.26 eV, or 12% of HSE06's gap. From the vacuum, the 4 functionals' (+1/0) levels span 0.39 eV, or 17% of HSE06's gap. From the vacuum, the 4 functionals' (0/-1) levels span 0.19 eV, or 8% of HSE06's gap.", "states": [{"charge": 2, "method": "HSE06", "net_spin_μB": 2, "structure": "One Hf lies 1.58 Å beyond the sheet's outer plane of atoms, in line with a site of W along the normal, with 3 S at 2.46 Å and 1 W at 3.12 Å.", "largest_moments_μB": ["Hf 1.45", "S 0.07", "S 0.07", "S 0.07", "W 0.05"], "Bader_charges_e": ["Hf +1.54"], "one_electron_levels_in_the_gap_eV": {"HSE06": ["0.32 (×2): up, filled, 59% on Hf, 18% on S, 17% on W, 6% on Se", "1.46: up, empty, 40% on Hf, 27% on W, 24% on S, 9% on Se", "1.94 (×2): up, empty, 37% on W, 27% on Hf, 26% on S, 10% on Se", "2.02: up, empty, 58% on W, 24% on Hf, 12% on S, 7% on Se", "1.85: down, empty, 41% on W, 23% on S, 21% on Hf, 15% on Se", "2.09 (×2): down, empty, 44% on W, 21% on S, 18% on Se, 17% on Hf", "2.14 (×2): down, empty, 43% on W, 27% on S, 15% on Hf, 15% on Se"], "r²SCAN+rVV10 with spin–orbit coupling": ["0.11: filled", "0.19: filled", "0.84: empty", "1.22 (×2): empty", "1.29: empty", "1.33 (×2): empty", "1.42: empty", "1.46: empty", "1.51: empty"]}, "charge_correction_eV": 3.63, "nearest_atoms": ["Hf 0.00 0.00 3.21", "S 0.00 1.88 1.63", "S 1.63 -0.94 1.63", "S -1.63 -0.94 1.63", "W 0.00 0.00 0.09"], "next_states_found": [{"higher_by_eV": {"HSE06": 0.12}, "net_spin_μB": 0, "structure": "One Hf lies 1.01 Å beyond the sheet's outer plane of atoms, in a hollow, with 3 S at 2.29 and 2.45 (×2) Å and 3 W at 2.65 and 3.78 (×2) Å. Of the host's atoms, these have drawn apart: S–W from 2.41 to 3.56 Å."}]}, {"charge": 1, "method": "HSE06", "net_spin_μB": 3, "structure": "One Hf lies 1.70 Å beyond the sheet's outer plane of atoms, in line with a site of W along the normal, with 3 S at 2.53 Å and 1 W at 3.23 Å.", "largest_moments_μB": ["Hf 1.98", "S 0.11", "S 0.11", "S 0.11", "W 0.07", "W 0.07", "W 0.07"], "Bader_charges_e": ["Hf +1.16"], "one_electron_levels_in_the_gap_eV": {"HSE06": ["0.83 (×2): up, filled, 62% on Hf, 18% on S, 16% on W, 5% on Se", "1.16: up, filled, 52% on Hf, 21% on S, 21% on W, 6% on Se", "2.22 (×2): up, empty, 43% on W, 24% on S, 18% on Se, 15% on Hf", "2.11: down, empty, 56% on W, 18% on S, 16% on Se, 9% on Hf"], "r²SCAN+rVV10 with spin–orbit coupling": ["0.52: filled", "0.58: filled", "0.77: filled", "1.46 (×3): empty", "1.56: empty"]}, "charge_correction_eV": 0.92, "nearest_atoms": ["Hf 0.00 0.00 3.33", "S 0.00 1.88 1.64", "S -1.63 -0.94 1.64", "S 1.63 -0.94 1.64", "W 0.00 0.00 0.10"], "next_states_found": [{"higher_by_eV": {"HSE06": 0.24}, "net_spin_μB": 1, "structure": "One Hf lies 1.72 Å beyond the sheet's outer plane of atoms, in line with a site of W along the normal, with 3 S at 2.53 and 2.55 (×2) Å and 1 W at 3.24 Å."}]}, {"charge": 0, "method": "HSE06", "net_spin_μB": 0, "structure": "One Hf lies 0.87 Å beyond the sheet's outer plane of atoms, in line with a site of W along the normal, with 3 S at 2.31 and 2.41 (×2) Å and 3 W at 2.62 and 3.81 (×2) Å. Of the host's atoms, these have drawn together: W–W from 3.22 to 2.85 Å (×2). Of the host's atoms, these have drawn apart: S–W from 2.41 to 3.72 Å. The sheet bends by 0.1 Å across the cell.", "Bader_charges_e": ["Hf +1.67"], "one_electron_levels_in_the_gap_eV": {"HSE06": ["1.03: filled, 57% on W, 18% on S, 16% on Se, 8% on Hf", "1.85: empty, 39% on W, 28% on Hf, 23% on S, 10% on Se"], "r²SCAN+rVV10 with spin–orbit coupling": ["0.75 (×2): filled", "1.23 (×2): empty"]}, "nearest_atoms": ["Hf 0.00 0.00 2.59", "S 1.97 -1.14 2.20", "S -0.24 2.26 1.79", "S -2.07 -0.92 1.79", "W -0.69 0.40 0.09", "S 3.05 2.05 1.76", "S -0.25 -3.67 1.76", "W 3.07 0.13 0.33", "W 1.42 -2.73 0.33"], "next_states_found": [{"higher_by_eV": {"HSE06": 0.21}, "net_spin_μB": 2, "structure": "One Hf lies 1.70 Å beyond the sheet's outer plane of atoms, in line with a site of W along the normal, with 3 S at 2.52 Å and 1 W at 3.20 Å."}, {"higher_by_eV": {"HSE06": 0.22}, "net_spin_μB": 4, "structure": "One Hf lies 1.63 Å beyond the sheet's outer plane of atoms, in line with a site of W along the normal, with 3 S at 2.46 (×2) and 2.51 Å and 1 W at 3.17 Å."}]}, {"charge": -1, "method": "HSE06", "net_spin_μB": 1, "structure": "One Hf lies 0.93 Å beyond the sheet's outer plane of atoms, in line with a site of W along the normal, with 3 S at 2.32 and 2.43 (×2) Å and 3 W at 2.64 and 3.85 (×2) Å. Of the host's atoms, these have drawn together: W–W from 3.22 to 2.84 Å (×2). Of the host's atoms, these have drawn apart: S–W from 2.41 to 3.72 Å. The sheet bends by 0.2 Å across the cell.", "largest_moments_μB": ["Hf 0.52", "W 0.09", "W 0.09"], "Bader_charges_e": ["Hf +1.49"], "one_electron_levels_in_the_gap_eV": {"HSE06": ["0.06: up, filled, 53% on W, 19% on S, 15% on Se, 13% on Hf", "0.16 (×2): up, filled, 64% on W, 15% on Se, 13% on S, 8% on Hf", "1.22: up, filled, 58% on W, 18% on S, 17% on Se, 7% on Hf", "1.45: up, filled, 36% on Hf, 33% on W, 22% on S, 8% on Se", "0.11: down, filled, 56% on W, 19% on S, 15% on Se, 9% on Hf", "0.19 (×2): down, filled, 64% on W, 16% on Se, 13% on S, 8% on Hf", "1.30: down, filled, 58% on W, 18% on S, 17% on Se, 6% on Hf", "2.19: down, empty, 58% on W, 17% on S, 15% on Hf, 10% on Se"], "r²SCAN+rVV10 with spin–orbit coupling": ["0.00: filled", "0.15: filled", "0.94: filled", "1.01: filled", "1.14: filled", "1.54: empty"]}, "charge_correction_eV": 0.68, "nearest_atoms": ["Hf 0.00 0.00 2.66", "S 1.97 -1.14 2.21", "S -0.27 2.26 1.79", "S -2.09 -0.90 1.79", "W -0.72 0.42 0.15", "S 3.03 2.06 1.77", "S -0.27 -3.66 1.77", "W 3.08 0.14 0.35", "W 1.42 -2.74 0.35"], "next_states_found": [{"higher_by_eV": {"HSE06": 0.61}, "net_spin_μB": 3, "structure": "One Hf lies 1.62 Å beyond the sheet's outer plane of atoms, in line with a site of W along the normal, with 3 S at 2.48 Å and 1 W at 3.14 Å."}, {"higher_by_eV": {"HSE06": 0.65}, "net_spin_μB": 3, "structure": "One Hf lies 1.62 Å beyond the sheet's outer plane of atoms, in line with a site of W along the normal, with 3 S at 2.49 Å and 1 W at 3.08 Å."}]}], "lowest_neutral_shapes_of_the_search": [{"method": "r²SCAN+rVV10, roughly, in the small cell", "above_the_lowest_eV": 0.0, "net_spin_μB": 4, "structure": "One Hf lies 1.63 Å beyond the sheet's outer plane of atoms, in line with a site of W along the normal, with 3 S at 2.46 (×2) and 2.50 Å and 1 W at 3.17 Å."}, {"method": "r²SCAN+rVV10, roughly, in the small cell", "above_the_lowest_eV": 0.17, "net_spin_μB": 2, "structure": "One Hf lies 1.15 Å beyond the sheet's outer plane of atoms, in a hollow, with 3 S at 2.32 Å and 3 W at 3.20 (×2) and 3.25 Å."}], "run_times": ["r²SCAN+rVV10 single point in our DFT code (48 atoms): 16 s on 4 vCPUs (AMD EPYC).", "r²SCAN+rVV10 rough relaxations of the search, up to eight in turn, in our DFT code, 23 runs (49 atoms): 48 to 9,319 s each on 4 vCPUs (AMD EPYC 9755).", "relaxations with a learned potential, and not DFT (49 atoms): 8 s on one shared H100.", "r²SCAN+rVV10 single point in our DFT code, 7 runs (108 to 109 atoms): 33 to 174 s each on 16 vCPUs (AMD EPYC, AMD EPYC 9755).", "r²SCAN+rVV10 relaxation in our DFT code, 19 runs (109 atoms): 114 to 710 s each on 16 vCPUs (AMD EPYC 9755, Intel Xeon Platinum 8375C).", "HSE06 single point in our DFT code (108 atoms): 14 s on one H200.", "HSE06 relaxation in our DFT code, 17 runs (109 atoms): 13 to 31 s each on one H100.", "HSE06 search for a lower electronic state in our DFT code, 6 runs (109 atoms): 38 to 76 s each on one H100.", "r²SCAN+rVV10 search for a lower electronic state in our DFT code, 6 runs (109 atoms): 343 to 1,781 s each on 16 vCPUs (AMD EPYC 9755, Intel Xeon 6975P-C).", "screened hybrid single point in our DFT code (108 atoms): 34 s on one H200.", "screened hybrid single point with a search for a lower electronic state in our DFT code, 5 runs (109 atoms): 40 to 95 s each on one H100.", "rev-vdW-DF2 single point in our DFT code (108 atoms): 26 s on 16 vCPUs (AMD EPYC).", "rev-vdW-DF2 relaxation with a search for a lower electronic state in our DFT code, 5 runs (109 atoms): 106 to 293 s each on 16 vCPUs (AMD EPYC 9755, Intel Xeon 6975P-C).", "r²SCAN+rVV10 spin–orbit single point in our DFT code (108 atoms): 15 s on one H200.", "r²SCAN+rVV10 spin–orbit single point with a search for a lower electronic state in our DFT code, 5 runs (109 atoms): 18 to 40 s each on one H100.", "r²SCAN+rVV10 single point in our DFT code (243 atoms): 15 s on one H200.", "r²SCAN+rVV10 relaxation in our DFT code, 5 runs (244 atoms): 20 to 34 s each on one H100."]}